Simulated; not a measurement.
{"formula": "Sc3NbPd12", "space_group": "P4/mmm", "property": "optical response and colour of a metal", "method": {"name": "r²SCAN", "program": "dft", "known_error": "In our tests on 21 metals, its reflectance near 633 nm missed the measured one by 4 percentage points in the median, but by 19 to 28 in copper, TiN and AuAl₂, and in an earlier test by 38 in VN."}, "notes": ["The spectrum is that of independent particles, without local fields or spin–orbit coupling. The free electrons' damping isn't calculated, but taken as 0.1 eV. The transitions between bands are smeared by 0.1 eV, and their lifetimes, which would smooth peaks and dips, are left out.", "A reflectance is a flat surface's at normal incidence, and the colour is that of its mirror reflection in daylight. They and ε are means over polarisations. The film is free-standing and has that mean ε, and the sunlight is AM1.5G. The sphere is far smaller than the wavelength, and a value for a range is a mean over photon energy.", "The lowest plasmon is taken as the first energy at which ε₁ rises through zero with an ε₂ under 2, or under 5 if that zero is sharp. The strongest peak of energy loss can lie far higher. Over 8 eV ε₁ often grazes zero, so the plasmon can be many eV wide, and another zero could have counted. Its energy hasn't been tested against measurement."], "values": {"unscreened_plasma_energy_of_free_electrons_eV": 3.35, "least_unscreened_plasma_energy_over_polarisations_eV": 2.95, "polarisation_of_plasmon_and_onset": "across c", "lowest_plasmon_eV": 9.07, "interband_onset_eV": null, "reflectance_percent": {"450 nm": 63, "550 nm": 57, "633 nm": 57, "650 nm": 58}, "permittivity_at_633_nm": {"ε1": 10, "ε2": 31}, "interband_ε2": {"0.5 eV": 23, "0.75 eV": 14, "1 eV": 13, "1.25 eV": 18, "1.5 eV": 30, "2 eV": 30, "3 eV": 23, "5 eV": 7.4}, "colour_CIELAB": {"L*": 80, "a*": 1, "b*": -5, "C*": 5}, "sunlight_absorbed_by_an_opaque_piece_percent": 44, "daylight_through_a_10_nm_film_percent": 13, "width_of_hyperbolic_range_eV": 0.0, "absorption_of_a_small_sphere_in_water_um2_per_um3": {"400 to 700 nm": 8.1, "700 to 1350 nm": 2.4}, "mean_interband_ε2_from_800_to_2500_nm": 18}, "structure": {"cell": {"a": 3.958, "c": 15.899}, "sites": [["Sc", "1a", 0, 0, 0], ["Sc", "2g", 0, 0, 0.2468], ["Nb", "1b", 0, 0, 0.5], ["Pd", "1c", 0.5, 0.5, 0], ["Pd", "1d", 0.5, 0.5, 0.5], ["Pd", "2h", 0.5, 0.5, 0.2534], ["Pd", "4i", 0, 0.5, 0.1264], ["Pd", "4i", 0, 0.5, 0.3801]], "relaxed_in": "r²SCAN", "starting_structure": "a calculated one from the Alexandria database"}, "ground_state": {"method": "r²SCAN", "program": "dft", "energy_above_hull_meV_per_atom": 0, "magnetic_order": "none"}, "notes_on_the_results": {"notes": ["The free electrons' plasma energy is 3.35 eV (3.5 across c and 3.0 along c). The plasmon is given for light polarised across c, where the crystal conducts best. That polarisation's ε₁ first rises through zero at 0.68 eV, but with an ε₂ of 19 that is too damped to count as a plasmon. The lowest zero that is sharp, or has little loss, is the plasmon at 9.07 eV.", "Up to 8 eV, the mean ε₂ of the transitions between bands has a local peak of 36 at 1.8 eV. For light polarised across c, the ε₂ of the transitions between bands is already over 1 at 0.3 eV, the lowest energy that is looked at, so no onset is given. A clear window, in which it stays under 1 just above the plasmon, is looked for only where the plasmon lies under 5 eV.", "At 633 nm, depending on the polarisation, it reflects 58% across c and 55% along c, a contrast of 4 points by the unrounded values.", "The absorption of a small sphere of it in water has no strong, clear peak between 0.5 and 5 eV, but rises to 68 μm² per μm³ by 5 eV. The sphere's plasmon needs ε₁ near −3.5 and a small ε₂."]}, "run_times": {"this_property": ["r²SCAN single point with independent-particle optics (16 atoms, 256 k-points, 128-point k-mesh for the optics, 288 bands, k·p interpolation between the k-points): 5.2 min on 4 vCPUs (AMD EPYC)."]}}